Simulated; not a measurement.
{"film": "amorphous InGaZnO₄", "defect": "one added H", "method": "Plane-wave PAW DFT in VASP 6.6.1, with the potentials In_d, Ga_d_GW, Zn, O and H, at 450 eV, in a periodic amorphous cell of about 72 metal atoms, made self-consistent at the one k-point (¼, ¼, ¼). Each run begins with a rough one in PBEsol, which in a charged cell gives a BRMIX warning, as it starts from neutral atoms. Every run is a single point at a structure that r²SCAN relaxed in our DFT code, in a cell that a learned potential had quenched. A defect's structure is a minimum from a search about one site. It needn't be the lowest there, nor its charge the stable one. The cell has one defect for about 100 O, and a uniform background cancels any charge. Its O are matched to the perfect film's by the least movement, which also names any vacant site, and a distance from the defect is from the nearest of that site and its H. r²SCAN and LAK are meta-GGAs, and HSE06 is a screened hybrid. A shift is a core electron's binding energy, as XPS sees it, less its element's mean in the perfect cell. An initial-state shift has no hole, and is that of the depth of r²SCAN's 1s level, for the metals too. A shift with the hole comes from the cost in total energy of taking an electron from one atom's O 1s, In 3d, Ga 2p or Zn 2p shell and out of the cell, while the valence electrons relax, without spin, and the atoms and the other core electrons are held. That cost less the 1s level's depth is set against its mean over eight O, or two atoms of that metal, drawn at random from the perfect cell, and the difference is added to the initial-state shift. A defect's cell is aligned with the perfect one on the levels of the half of the atoms that lie furthest from the defect. The atoms described are any hydroxyl's O, the nearest metal to any H on metal and, where electrons are trapped, the nearby metal or pair of metals whose spheres gain most s electrons in r²SCAN. Beside an H, those must also match the metals that hold the electrons in our DFT code. If that leaves no O or no metal, the most changed one is added, which is that within 4 Å whose 1s level the defect moves most, up or down. In, Ga and Zn count as bonded to O within 2.65, 2.35 and 2.5 Å, and to H within 2.45, 2.2 and 2.25, and H to O within 1.3.", "film's_making": "The film is modelled by 8 cubic, periodic and stoichiometric cells of 168 atoms, with no surface and no hydrogen of their own. A learned potential cooled each from a melt, at 10 K/ps from 1,900 to 700 K, at no pressure. r²SCAN relaxed the cells to zero pressure, though a cube keeps a shear stress of about 1 GPa, and aged them: it put a vacancy (neutral, and +2) or a proton at each O, or a hydride beside each metal atom, relaxed, undid that and relaxed again, and kept any form that was over 0.04 eV lower with no O–O or metal–metal bond. A wider search can still find lower ones. A sputtered or ALD film isn't made so, and its structure may differ.", "known_errors": "An initial-state shift can have the wrong sign beside a defect: in our first 450 or so defects, r²SCAN's hole added 0.4 to 1.0 eV at a hydroxyl, and took 0.3 to 1.0 eV from a metal with trapped electrons, 0.2 ± 0.1 from a hydride's metal and 0.1 ± 0.2 from an O beside a vacancy. Beside a charged defect that was alone, with no free carriers, the shifts would be roughly 0.2 eV higher for each positive charge and lower for each negative one, which can be 100% of them, and that isn't added. The few drawn atoms leave the zero of the shifts with a hole unsure by about 0.04 eV, or 8% of a shift of 0.5 eV. In five defects' cells, a cutoff of 600 eV or four k-points moved r²SCAN's shifts by at most 0.01 eV, or 2% of their mean size. Between gases, such shifts were within about 5% of those of PySCF with all electrons, though each metal had only two or three gases. No larger cell was tried, and no second code has repeated a film.", "lab_check": "Against hydroxyls' measured O 1s shifts in eight crystalline hydroxides and oxyhydroxides, r²SCAN's were 14% (0.16 eV) off on average, mostly too small, which passes our bar of 25%. LAK's and HSE06's were 12% off. In amorphous InGaZnO₄, ZnGa₂O₄ and ZnAl₂O₄, seven separations of O 1s from a metal's line, less the same in that metal's own oxide, were 92% (0.23 eV) off in r²SCAN, which misses that bar, though the sources themselves scatter by 0.1 to 0.3 eV. The shifts of metal–metal bonds in GaSe and InSe had the right sign and were 33% too small, but are too few for a test. No shift at a vacancy or a hydride was checked.", "series": "XPS shifts: added H atoms in amorphous InGaZnO₄", "cell": {"name": "cell 5, site 89", "atoms_with_no_defect": "In24 Ga24 Zn24 O96", "side_Å": 12.84, "film's_density_g/cm³": 5.84}, "charge": "−1", "hydrogen_is": "a hydroxyl", "atoms_within_4_Å_of_the_defect_or_described_below,_by_their_numbers_in_this_cell,_xyz_in_Å": "H 168: 0.00 0.00 0.00; O 138: 0.74 0.39 -0.50; O 94: -1.18 -0.81 1.35; Zn 54: 0.92 0.47 2.15; Ga 25: -2.21 -0.93 -0.20; Zn 56: 2.30 -0.93 -0.16; O 83: -2.40 0.93 -0.31; O 127: -1.30 -1.27 -1.89; O 89: 1.57 -1.26 1.73; In 14: -0.06 0.40 -2.65; In 9: -1.30 2.28 0.85; In 19: 0.04 -2.68 1.58; O 87: -0.45 1.59 2.75; O 88: 1.69 -2.63 -1.10; In 21: 0.89 3.19 -0.54; O 122: -1.32 -3.25 0.12; O 103: 1.78 -0.36 -3.04; O 165: -1.29 2.06 -2.78; In 5: -0.34 -3.28 -1.74; O 85: 3.62 0.51 -0.81; O 99: 2.77 1.11 2.43; O 112: 1.76 2.36 -2.55; In 20: -2.26 -0.75 3.19; Zn 62: -3.02 1.81 -1.89", "about_this_form": ["Its H is bonded as at charge +1, and metals nearby trap the two further electrons. Except in Ga-rich films with no In, such forms nearly always lie over their site's form at +1 in HSE06, even with the Fermi level at the conduction edge."], "atoms": [{"line": "O 1s of atom 138", "is": "a hydroxyl's O", "neighbours_(and_how_many_O_each_metal_has)": "Zn at 2.07 Å (5 O), In at 2.30 Å (5 O); H at 0.971 Å", "from_the_defect_Å": 0.97, "in_the_perfect_film": "Zn at 2.02 Å (4 O), In at 2.05 Å (5 O), In at 2.25 Å (5 O), In at 2.34 Å (6 O)", "moved_from_there_Å": 1.36, "initial-state_shift_in_r²SCAN_eV": 0.26, "of_which_the_change_from_the_perfect_film_eV": -0.03, "shift_with_the_hole_eV": {"r²SCAN": 0.6, "LAK": 0.74, "HSE06": 0.57}}, {"line": "In 3d of atom 9", "is": "a metal with a share of the trapped electrons", "neighbours": "O at 2.08, 2.09 and 2.20 Å; nearest metal In at 2.75 Å", "from_the_defect_Å": 2.76, "in_the_perfect_film": "O at 2.05, 2.10, 2.14, 2.29, 2.33 and 2.34 Å; nearest metal Zn at 2.95 Å", "moved_from_there_Å": 1.04, "s_electrons_gained_in_r²SCAN": 0.16, "initial-state_shift_in_r²SCAN_eV": 0.21, "of_which_the_change_from_the_perfect_film_eV": 0.21, "shift_with_the_hole_eV": {"r²SCAN": -0.29, "LAK": -0.32, "HSE06": -0.31}}, {"line": "In 3d of atom 21", "is": "a metal with a share of the trapped electrons", "neighbours": "O at 2.12, 2.16, 2.29 and 2.34 Å; nearest metal In at 2.75 Å", "from_the_defect_Å": 3.36, "in_the_perfect_film": "O at 2.05, 2.08, 2.12, 2.16 and 2.20 Å; nearest metal Zn at 2.96 Å", "moved_from_there_Å": 0.24, "s_electrons_gained_in_r²SCAN": 0.09, "initial-state_shift_in_r²SCAN_eV": 0.11, "of_which_the_change_from_the_perfect_film_eV": 0.29, "shift_with_the_hole_eV": {"r²SCAN": -0.42, "LAK": -0.44, "HSE06": -0.47}}], "other_atoms_within_4_Å": {"columns": "the atom (and its neighbours), its distance from the defect in Å, its initial-state shift in r²SCAN, and the change in that from the perfect film, in eV", "rows": ["O 94 (In2Ga, was In3Ga) 1.97 -0.25 -0.04", "Zn 54 (3 O, was 4 O) 2.38 0.82 0.78", "Ga 25 (4 O, was 5 O) 2.41 -0.24 -0.09", "Zn 56 (5 O) 2.49 0.21 -0.07", "O 83 (InGaZn, was In2GaZn) 2.59 -0.72 -0.29", "O 127 (In2GaZn) 2.62 0.23 0.03", "O 89 (InZn3) 2.65 -0.12 -0.05", "In 14 (5 O) 2.68 0.08 -0.25", "In 19 (5 O) 3.12 -0.26 -0.18", "O 87 (InGaZn) 3.21 0.46 0.39", "O 88 (InGaZn2) 3.32 0.37 0.20", "O 122 (In3, was In3Ga) 3.51 -0.29 -0.29", "O 103 (InGaZn, was InGaZn2) 3.54 -0.58 -0.70", "O 165 (InGaZn) 3.69 -0.06 0.08", "In 5 (5 O) 3.73 0.34 0.04", "O 85 (InGaZn2) 3.75 0.16 0.13", "O 99 (InZn3) 3.85 0.09 0.07", "O 112 (In2Ga) 3.90 -0.12 0.04", "In 20 (5 O) 3.98 0.01 0.01", "Zn 62 (4 O) 3.99 -0.22 -0.12"]}, "initial-state_shifts_in_r²SCAN_of_the_cell's_95_O_other_than_a_hydroxyl's": {"mean_change_from_the_perfect_film_of_the_12_within_4_Å_eV": -0.04, "greatest_eV": {"here": 0.89, "at_the_same_sites_in_the_perfect_film": 0.68}, "number_over_+0.8_eV": {"here": 1, "at_the_same_sites_in_the_perfect_film": 0}}, "rough_addition_to_the_shifts_beside_the_defect_if_it_were_alone,_with_no_background_or_free_carriers,_as_a_point_charge_in_the_film's_calculated_static_permittivity_eV": -0.2, "mean_seconds_for_one_hole_on_16_vCPUs,_with_the_last_two_starting_from_r²SCAN's_orbitals": {"the start in PBEsol": 232, "r²SCAN": 366, "LAK": 510, "HSE06": 2656}, "run_times": ["r²SCAN ground state, with core levels and field gradients, in VASP, 2 runs (168 to 169 atoms): 449 to 502 s each on 16 vCPUs (AMD EPYC).", "single points with a core hole in r²SCAN, then LAK, then HSE06, in VASP, 3 runs (169 atoms): 3,649 to 3,923 s each on 16 vCPUs (AMD EPYC, Intel Xeon).", "LAK ground state, with core levels and field gradients, in VASP (169 atoms): 982 s on 16 vCPUs (Intel Xeon).", "HSE06 ground state, with core levels and field gradients, in VASP (169 atoms): 3,481 s on 16 vCPUs (AMD EPYC)."]}